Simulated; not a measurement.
{"series": "Exchange of hydroxide, oxide or water for HF, to give V(V) with n × fluoride, at a net charge of −1", "what_changes": "the number of ligands, n", "about": "These values are gathered from the members' own records, and the series may have further members that aren't given here. A pair of members is compared in the methods that have both. The methods disagree on it if two put it in opposite orders, each by more than any stated margin, and it's otherwise too close to tell if one is within that margin. Signs are counted likewise. A percentage is null where the mean size is within the margin. Agreement between methods doesn't show that they're right.", "quantities": [{"quantity": "log₁₀ K of exchange, with 12 outer waters", "methods_and_checks": ["Single points in def2-TZVPD and SMD water, with any CCSD(T) in a local approximation (DLPNO) and near its basis limit, on B3LYP-D4's structures and vibrations of the lowest forms that a learned potential proposed, at 25 °C. Any CCSD(T) has ωB97M-V's outer waters. All methods share their arrangements, which scatter by about 6 kJ/mol a solute, so small differences between members may be chance. We found too few measured constants of this sort to check it. As a rough guide, this is the check of our binding constants. Against 553 binding constants that were measured, or follow from measured constants, ωB97M-V's values with 12 outer waters were 2.5 powers of ten off on average (50% of their mean size), with a mean error of +1.8.", "The local approximation can err more for a metal's oxo ions than for other species. On seven such reactions it was within 0.04 eV of canonical CCSD(T) for four, and off by 1.0, 2.2 and 2.3 powers of ten for the rest, the last being for HMnO₄'s pKa with no outer waters, which it puts at −2.0 against the canonical −4.3 (about 50% off)."], "members": [{"member": "n = 1", "note": "[VO₂(OH)₂]⁻ + HF ⇌ [VO₂F(OH)]⁻ + H₂O. Its record lists a doubt.", "PBE0-D3(BJ)": 3.5, "r²SCAN-D4": 2.4, "CCSD(T)": 3.8}, {"member": "n = 2", "note": "[VO₂F(OH)]⁻ + HF ⇌ [VO₂F₂]⁻ + H₂O. Its record lists a doubt.", "ωB97M-V": 1.3, "PBE0-D3(BJ)": -0.4, "r²SCAN-D4": -0.7, "CCSD(T)": 1.1}, {"member": "n = 3", "note": "[VO₂F₂]⁻ + HF + H₂O ⇌ [VOF₃(OH)(H₂O)]⁻. Its record lists a doubt.", "ωB97M-V": 0.7, "PBE0-D3(BJ)": -2.9, "r²SCAN-D4": 0.0}, {"member": "n = 4", "note": "[VOF₃(OH)(H₂O)]⁻ + HF ⇌ [VOF₄(H₂O)]⁻ + H₂O.", "ωB97M-V": 4.1, "PBE0-D3(BJ)": 3.5, "r²SCAN-D4": 3.4, "CCSD(T)": 3.4}]}, {"quantity": "log₁₀ K of exchange, with no outer waters", "methods_and_checks": ["Single points in def2-TZVPD and SMD water, with any CCSD(T) in a local approximation (DLPNO) and near its basis limit, on B3LYP-D4's structures and vibrations of the lowest forms that a learned potential proposed, at 25 °C. Each species' form was chosen by ωB97M-V, allowing for outer waters, and so needn't be its lowest without them, or in another method. We found too few measured constants of this sort to check it. As a rough guide, this is the check of our binding constants. Against 553 binding constants that were measured, or follow from measured constants, ωB97M-V's values with no outer waters were 9.3 powers of ten off on average (185% of their mean size), with a mean error of +9.3.", "The local approximation can err more for a metal's oxo ions than for other species. On seven such reactions it was within 0.04 eV of canonical CCSD(T) for four, and off by 1.0, 2.2 and 2.3 powers of ten for the rest, the last being for HMnO₄'s pKa with no outer waters, which it puts at −2.0 against the canonical −4.3 (about 50% off)."], "members": [{"member": "n = 1", "note": "[VO₂(OH)₂]⁻ + HF ⇌ [VO₂F(OH)]⁻ + H₂O. Its record lists a doubt.", "ωB97M-V": 8.0, "PBE0-D3(BJ)": 7.8, "r²SCAN-D4": 8.3, "LC-ωPBE-D3(BJ)": 8.6, "CCSD(T)": 7.6}, {"member": "n = 2", "note": "[VO₂F(OH)]⁻ + HF ⇌ [VO₂F₂]⁻ + H₂O. Its record lists a doubt.", "ωB97M-V": 6.5, "PBE0-D3(BJ)": 6.3, "r²SCAN-D4": 6.8, "LC-ωPBE-D3(BJ)": 7.2, "CCSD(T)": 6.3}, {"member": "n = 3", "note": "[VO₂F₂]⁻ + HF + H₂O ⇌ [VOF₃(OH)(H₂O)]⁻. Its record lists a doubt.", "ωB97M-V": -1.2, "PBE0-D3(BJ)": -2.5, "r²SCAN-D4": 1.4, "LC-ωPBE-D3(BJ)": -2.8}, {"member": "n = 4", "note": "[VOF₃(OH)(H₂O)]⁻ + HF ⇌ [VOF₄(H₂O)]⁻ + H₂O.", "ωB97M-V": 7.0, "PBE0-D3(BJ)": 6.7, "r²SCAN-D4": 7.3, "LC-ωPBE-D3(BJ)": 7.6, "CCSD(T)": 6.3}, {"member": "n = 5", "note": "[VOF₄(H₂O)]⁻ + HF ⇌ [VF₅(OH)]⁻ + H₂O. Its record lists a doubt.", "ωB97M-V": -17.1, "PBE0-D3(BJ)": -14.7, "r²SCAN-D4": -10.3, "LC-ωPBE-D3(BJ)": -17.7, "CCSD(T)": -26.4}, {"member": "n = 6", "note": "[VF₅(OH)]⁻ + HF ⇌ [VF₆]⁻ + H₂O. Its record lists a doubt.", "ωB97M-V": 3.9, "PBE0-D3(BJ)": 4.0, "r²SCAN-D4": 5.2, "LC-ωPBE-D3(BJ)": 4.7, "CCSD(T)": 0.0}]}, {"quantity": "the product's shortest bond from the centre to that ligand, in Å", "methods_and_checks": ["B3LYP-D4 in C-PCM water, with no outer waters. Each species' form was chosen by ωB97M-V, allowing for outer waters, and so needn't be its lowest without them, or in another method."], "members": [{"member": "n = 1", "note": "In [VO₂F(OH)]⁻.", "B3LYP-D4": 1.808}, {"member": "n = 2", "note": "In [VO₂F₂]⁻.", "B3LYP-D4": 1.796}, {"member": "n = 3", "note": "In [VOF₃(OH)(H₂O)]⁻.", "B3LYP-D4": 1.843}, {"member": "n = 4", "note": "In [VOF₄(H₂O)]⁻.", "B3LYP-D4": 1.82}, {"member": "n = 5", "note": "In [VF₅(OH)]⁻.", "B3LYP-D4": 1.786}, {"member": "n = 6", "note": "In [VF₆]⁻.", "B3LYP-D4": 1.785}]}]}